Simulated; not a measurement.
{"formula": "VO2", "space_group": "I4/m", "property": "orbital make-up of the electronic states", "method": {"name": "r²SCAN+U (U = 1 eV on V), with Löwdin's projections of the states", "program": "our DFT code", "known_error": "In our tests on eleven compounds of Cr to Ni, VASP's U, which acts on other orbitals than our DFT code's, gave the d states 1 to 9 points more of the valence edge, in one made the lowest empty state another band's, and moved the d states' centre up by up to 0.4 eV and the anion's p down by up to 0.6 in the five where those were compared, while another choice of orbitals often changes a share by 10 to 60% of itself."}, "notes": ["Our DFT code projects the states on free atoms' orbitals, made orthogonal by Löwdin's method, and our own script averages over energy, so counts and shares are approximate.", "A shell's centre is the mean energy of the middle 80% of its filled states, over all its element's atoms, and its marks are the means around their 10% and 90% points. Its count includes its share of the bonds, so a formally empty shell has one too.", "What a shell has below the lowest energy that is counted, as in the 2s bands of N, O and F, is left out, so its count can be short.", "Energies are from the valence-band top, and states are counted down to −12 eV. A shell may have gaps between its marks, so its centre is a mean and needn't be a level. Weight in a distant band can pull a mark far out, and the centre too.", "The U lowers the filled states of the shell that it acts on and raises the empty ones, so these figures depend on its size.", "The shares of the highest filled and the lowest empty state are means over any states that are degenerate with them. Those within 0.3 eV can differ, since a flatter band nearby can outweigh that state.", "The rest of the states lies in shells that aren't named, such as most elements' outer s, or in no orbital, as between the atoms. Most metals' empty p shells aren't projected on, so their neighbours' counts and shares take in part of that weight.", "The remaining notes are on the crystal's structure and ground state.", "r²SCAN+U can choose the wrong magnetic order, or give one to a crystal that really has none.", "A U can give moments to a compound with one d electron that really has none, as it does the metal SrVO₃, and VO₂, whose ions really pair."], "caution": "The crystal's structure or ground state is in some doubt; see the notes after the results.", "structure": {"cell": {"a": 9.791, "c": 3.011}, "sites": [["V", "8h", 0.1509, 0.3306, 0], ["O", "8h", 0.1591, 0.7923, 0], ["O", "8h", 0.1665, 0.5294, 0]], "relaxed_in": "r²SCAN+U (U = 1 eV on V)", "starting_structure": "a calculated one from the Alexandria database"}, "values": {"filled_shells": {"V 3d": {"electrons_per_atom": 2.9, "centre_eV": -3.58, "lower_mark_eV": -6.0, "upper_mark_eV": -0.4}, "O 2p": {"electrons_per_atom": 4.8, "centre_eV": -3.94, "lower_mark_eV": -5.9, "upper_mark_eV": -2.0}}, "shares_within_0.3_eV_of_the_valence_band_top_percent": {"V 3d": 70, "O 2p": 28, "the rest": 2}, "shares_within_0.3_eV_of_the_conduction_band_bottom_percent": {"V 3d": 90, "O 2p": 9, "the rest": 1}, "shares_of_the_highest_filled_state_percent": {"V 3d": 63, "O 2p": 35, "the rest": 2}, "shares_of_the_lowest_empty_state_percent": {"V 3d": 98, "O 2p": 2}, "other_spins_edge_below_the_valence_band_top_eV": 1.55, "other_spins_edge_above_the_conduction_band_bottom_eV": 0.82, "top_and_bottom_have_opposite_spins": false}, "ground_state": {"method": "r²SCAN+U", "program": "our DFT code", "energy_above_hull_meV_per_atom": 60, "magnetic_order": "ferromagnetic"}, "notes_on_the_results": {"notes": ["The remaining notes are on the crystal's structure and ground state.", "The crystal lies 60 meV per atom above another structure of this formula, one from our own calculations in space group P2_1/c.", "Another structure of this formula, a measured one (COD 3000344) in space group P2_1/c, lies 51 meV per atom below the crystal.", "The gap depends on the magnetic order: on the k-points of the final runs in r²SCAN+U, an order with opposed spins at +7.9 meV per V has a gap about 0.4 eV wider than the given order's.", "The electrons with a U may settle in several states, and this is the lowest that a search found in this cell."]}, "run_times": {"this_property": ["Our DFT code, r²SCAN+U single point with density of states (12 atoms, 10×10×10 k-mesh, 19×19×19 k-mesh for the density of states, spin-polarised): 2.1 min on 16 vCPUs (AMD EPYC)."]}}